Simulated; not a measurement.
{"formula": "Na2BeSiO4", "space_group": "P2_1/c", "property": "Bader charges", "method": {"name": "r²SCAN, with Bader's analysis of the density", "program": "our DFT code", "known_error": "In our tests on over 100 crystals, our DFT code's and VASP's mean charges of an element differed by 0.01 e in the median, and by about 0.3 e at most, in perchlorates, where our DFT code's match a calculation with all the electrons."}, "notes": ["Sites are numbered by element in the order of the structure's list, and are given only where an element's atoms differ by 0.05 e or more.", "A Bader charge is not an oxidation state: in a salt it's usually smaller, and in an alloy it also counts how the atoms share the space.", "Our own script averages the atoms' charges, and gives any maximum of the density on a bond between two like atoms of a non-metal or metalloid to those atoms.", "The remaining notes are on the crystal's structure and ground state.", "The gap in r²SCAN is typically 20 to 30% too narrow, by our tests."], "values": {"mean_charges_e": {"Na": 0.88, "Be": 1.76, "Si": 3.31, "O": -1.71}, "charges_of_unlike_sites_e": {"O1": -1.67, "O2": -1.71, "O3": -1.71, "O4": -1.73}, "mean_basin_volumes_Å3": {"Na": 8.3, "Be": 1.4, "Si": 2.8, "O": 16.3}}, "structure": {"cell": {"a": 7.023, "b": 4.938, "c": 9.896, "beta": 90.03}, "sites": [["Na", "4e", 0.0015, 0.2097, 0.1102], ["Na", "4e", 0.2642, 0.6837, 0.1397], ["Be", "4e", 0.499, 0.6582, 0.412], ["Si", "4e", 0.278, 0.156, 0.3419], ["O", "4e", 0.0605, 0.2354, 0.3756], ["O", "4e", 0.3143, 0.6635, 0.8787], ["O", "4e", 0.3174, 0.207, 0.1807], ["O", "4e", 0.4385, 0.168, 0.9254]], "relaxed_in": "r²SCAN", "starting_structure": "a calculated one from the Materials Project"}, "ground_state": {"method": "r²SCAN", "program": "our DFT code", "energy_above_hull_meV_per_atom": 0, "magnetic_order": "none"}, "run_times": {"this_property": ["Our DFT code, r²SCAN single point with Bader charges (32 atoms, 108 k-points): 14 s on 16 vCPUs (AMD EPYC)."]}}